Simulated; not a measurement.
{"material": "TiZn₃ on SiGe(110)", "family": "metallic compounds on silicon and germanium", "design": {"semiconductor": "SiGe", "face": "(110)", "contact": "TiZn3"}, "name": "TiZn₃ on SiGe(110)", "semiconductor": "SiGe", "semiconductor_face": "(110)", "contact": "TiZn3", "contact_structure": "relaxed from COD 1527931", "contact_space_group": "Pm-3m", "spin": "none, so any magnetic order is left out", "terminating_element": null, "segregated_element": null, "method": "Periodic cells of alternating semiconductor and contact, each with two interfaces and its own orientation of the contact, which takes the strain. The learned potential PET-MAD chose each cell's endings and arrangement. Our DFT code then relaxed all but the semiconductor's middle in r²SCAN (PAW, 480 eV). A barrier joins r²SCAN's Fermi level to the bulk's HSE06 band edges through the electrostatic potential in that middle, with spin–orbit coupling in the valence edge. It and the interface energy are means of the cell's two interfaces. The interface energy is against the bulk semiconductor and the strained contact, whose strain energy is the learned potential's, at the chemical potentials given, which are in the middle of any range that is left free, and against the pure element for any added atoms. That with no reservoir has each cell at the potentials that favour it least, of those that the two crystals allow. A relaxation has settled once its forces are under 0.12 eV/Å and the next step promises under 0.03 eV, or once they are under 0.35 eV/Å and two steps have gained under 0.03 eV.", "check_against_measurements": {"summary": "This method failed its comparison with measurements on such contacts. Against published barriers of 12 compound contacts on Si and Ge, half of them sputtered nitrides and most with one reading, it was 0.30 eV off (root mean square). The difference between two contacts was 0.36 eV off, which is worse than the 0.26 eV of predicting none, and had the right sign in only 7 of 18 pairs that differ by 0.2 eV or more. Three of the nitrides, including the worst miss, had an amorphous layer at the interface, which the calculation lacks, but it fails without them too. SiGe and interface energies are unchecked. So these values are this method's, and aren't known to be a real contact's.", "properties": {}}, "notes": ["every interface is clean and at 0 K; the search lets the outer 3 to 4 Å of each crystal mix, which for a reactive metal can take up most or all of the contact, as that may be only 11 Å thick", "the search is short and can miss the lowest arrangement, and the barriers have no image lowering or band bending", "the k-mesh is shifted to leave out the zone's centre, so states at a band's very edge aren't sampled; a negative barrier means that the Fermi level lies in the band, and its size is rough", "VASP supplied the band edges' small steps from the k-mesh to the true extrema, and the spin–orbit shift", "SiGe is an ordered crystal, which stands for the alloy with equal parts"], "caution": "Some of these results are doubtful; see the notes after them.", "electron_barrier_eV": 0.56, "hole_barrier_eV": 0.47, "hse06_band_gap_eV": 1.03, "interface_energy_J_per_m2": 0.53, "interface_energy_with_no_reservoir_J_per_m2": 0.78, "values_are": "means over the cells", "cells_without_a_result": 0, "barrier_standard_error_eV": 0.07, "barrier_standard_error_is": "from the 0.14 eV by which such a contact's cells usually scatter", "chemical_potentials_against_the_elements_eV": {"Si": 0.01, "Ge": 0.01, "Ti": -0.46, "Zn": -0.14}, "cells": [{"contact_face": "(110)", "contact_strains_percent": [1.1, 1.1], "area_angstrom2": 43.5, "formula": "Ge27Si27Ti13Zn28", "electron_barrier_eV": 0.65, "hole_barrier_eV": 0.38, "interface_energy_J_per_m2": 0.3, "rough_electron_barriers_at_the_semiconductors_upper_and_lower_faces_from_the_field_in_its_middle_eV": [0.82, 0.49], "k_mesh": [4, 4, 1], "largest_force_eV_per_angstrom": 0.036, "relaxation_settled": true, "thickest_mixed_layer_angstrom": 1.3, "contact_atoms": 41, "contact_atoms_over_3.6_angstrom_from_the_semiconductors": 24, "structure_from_the_learned_potential": {"lattice_angstrom": [[3.921, 5.545, 0.0], [-3.921, 5.545, 0.0], [-0.006, 4.163, 40.098]], "species": ["Zn", "Zn", "Ti", "Ti", "Zn", "Zn", "Zn", "Zn", "Si", "Ge", "Ti", "Ti", "Si", "Si", "Ge", "Ge", "Ge", "Ge", "Si", "Si", "Si", "Si", "Ge", "Ge", "Si", "Si", "Ge", "Ge", "Si", "Si", "Ge", "Ge", "Si", "Si", "Ge", "Ge", "Si", "Si", "Ge", "Ge", "Si", "Si", "Ge", "Ge", "Si", "Si", "Ge", "Ge", "Si", "Si", "Ge", "Ge", "Si", "Si", "Ge", "Ge", "Ge", "Ge", "Si", "Si", "Ge", "Ge", "Ti", "Ti", "Ti", "Si", "Si", "Zn", "Zn", "Zn", "Zn", "Zn", "Zn", "Ti", "Ti", "Zn", "Zn", "Zn", "Zn", "Ti", "Zn", "Ti", "Zn", "Zn", "Zn", "Zn", "Zn", "Ti", "Zn", "Ti", "Zn", "Zn", "Zn", "Zn", "Zn"], "cartesian_positions_angstrom": [[0.01, 2.748, -16.481], [0.01, 8.277, -16.479], [0.005, 5.507, -16.352], [0.006, 11.047, -16.343], [1.98, 6.958, -15.114], [-1.963, 6.96, -15.116], [1.971, 4.126, -15.054], [-1.956, 4.125, -15.056], [-3.913, 5.645, -13.8], [0.007, 5.658, -13.744], [0.008, 8.337, -13.729], [0.008, 2.757, -13.724], [-1.947, 8.161, -11.976], [1.966, 8.161, -11.975], [0.012, 9.799, -11.698], [0.012, 4.199, -11.647], [1.964, 6.964, -9.872], [-1.948, 6.964, -9.872], [0.008, 11.133, -9.76], [0.008, 5.579, -9.741], [-1.954, 8.311, -7.872], [1.963, 8.312, -7.871], [0.006, 9.698, -7.836], [0.006, 4.147, -7.82], [-3.918, 5.548, -5.88], [0.002, 5.549, -5.874], [-1.957, 6.934, -5.893], [1.964, 6.934, -5.893], [-1.96, 8.317, -3.921], [-1.96, 2.772, -3.921], [0.0, 9.703, -3.921], [0.0, 4.158, -3.921], [0.0, 0.0, -1.96], [0.0, 5.545, -1.96], [-1.96, 6.931, -1.96], [1.96, 6.931, -1.96], [-1.96, 8.317, 0.0], [-1.96, 2.772, 0.0], [0.0, 9.703, 0.0], [0.0, 4.158, 0.0], [-3.921, 5.545, 1.96], [0.0, 5.545, 1.96], [-1.96, 6.931, 1.96], [1.96, 6.931, 1.96], [1.96, 2.772, 3.921], [-1.96, 2.772, 3.921], [0.0, 9.703, 3.921], [0.0, 4.158, 3.921], [-3.919, 5.518, 5.932], [-0.008, 5.518, 5.932], [-1.962, 6.902, 5.821], [1.958, 6.91, 5.875], [1.953, 2.842, 7.68], [-1.967, 2.72, 7.852], [-0.043, 4.159, 7.947], [0.032, 9.704, 7.946], [-1.958, 7.023, 9.553], [1.957, 6.838, 9.762], [0.082, 5.342, 10.117], [3.828, 5.34, 10.119], [1.956, 3.472, 11.216], [-1.969, 2.915, 11.589], [-1.966, 6.016, 11.718], [-0.011, 4.246, 12.712], [0.002, 9.794, 12.717], [-0.151, 1.42, 12.963], [0.138, 6.96, 12.967], [1.957, 2.729, 14.014], [1.955, 5.525, 14.164], [-1.965, 2.794, 14.322], [-1.963, 5.396, 14.348], [0.056, 4.137, 15.56], [-0.059, 9.682, 15.562], [0.028, 1.367, 15.528], [-0.036, 6.912, 15.531], [1.957, 5.529, 16.882], [-1.963, 2.736, 16.928], [-1.964, 5.514, 16.944], [1.957, 2.768, 16.876], [0.004, 4.118, 18.271], [0.0, 6.89, 18.249], [-0.009, 9.662, 18.27], [-0.002, 1.345, 18.249], [1.958, 2.741, 19.619], [1.958, 5.504, 19.611], [-1.962, 2.745, 19.634], [-1.962, 5.499, 19.624], [-0.001, 1.35, 20.951], [0.002, 4.122, 20.998], [-0.002, 6.897, 20.949], [-0.0, 9.666, 20.995], [-1.959, 5.5, 22.322], [1.959, 2.739, 22.342], [1.958, 5.5, 22.318], [-1.959, 2.738, 22.346]]}, "structure_relaxed_in_r2scan": {"lattice_angstrom": [[3.921, 5.545, 0.0], [-3.921, 5.545, 0.0], [-0.012, 4.125, 39.997]], "species": ["Zn", "Zn", "Ti", "Ti", "Zn", "Zn", "Zn", "Zn", "Si", "Ge", "Ti", "Ti", "Si", "Si", "Ge", "Ge", "Ge", "Ge", "Si", "Si", "Si", "Si", "Ge", "Ge", "Si", "Si", "Ge", "Ge", "Si", "Si", "Ge", "Ge", "Si", "Si", "Ge", "Ge", "Si", "Si", "Ge", "Ge", "Si", "Si", "Ge", "Ge", "Si", "Si", "Ge", "Ge", "Si", "Si", "Ge", "Ge", "Si", "Si", "Ge", "Ge", "Ge", "Ge", "Si", "Si", "Ge", "Ge", "Ti", "Ti", "Ti", "Si", "Si", "Zn", "Zn", "Zn", "Zn", "Zn", "Zn", "Ti", "Ti", "Zn", "Zn", "Zn", "Zn", "Ti", "Zn", "Ti", "Zn", "Zn", "Zn", "Zn", "Zn", "Ti", "Zn", "Ti", "Zn", "Zn", "Zn", "Zn", "Zn"], "cartesian_positions_angstrom": [[0.008, 2.855, -16.407], [0.006, 8.386, -16.406], [0.008, 5.632, -16.211], [0.005, 11.176, -16.214], [1.978, 7.058, -15.069], [-1.965, 7.06, -15.081], [1.975, 4.209, -14.998], [-1.962, 4.212, -14.999], [-3.913, 5.666, -13.685], [0.005, 5.674, -13.625], [0.001, 8.36, -13.698], [0.011, 2.778, -13.701], [-1.951, 8.114, -11.971], [1.962, 8.104, -11.98], [0.007, 9.759, -11.659], [0.003, 4.148, -11.606], [1.959, 6.928, -9.864], [-1.952, 6.93, -9.86], [0.004, 11.102, -9.724], [0.003, 5.544, -9.711], [-1.956, 8.293, -7.866], [1.961, 8.292, -7.868], [0.003, 9.679, -7.813], [0.002, 4.129, -7.801], [-3.919, 5.536, -5.874], [0.001, 5.536, -5.869], [-1.958, 6.929, -5.889], [1.961, 6.928, -5.89], [-1.96, 8.317, -3.921], [-1.96, 2.772, -3.921], [0.0, 9.703, -3.921], [0.0, 4.158, -3.921], [0.0, 0.0, -1.96], [0.0, 5.545, -1.96], [-1.96, 6.931, -1.96], [1.96, 6.931, -1.96], [-1.96, 8.317, 0.0], [-1.96, 2.772, 0.0], [0.0, 9.703, 0.0], [0.0, 4.158, 0.0], [-3.921, 5.545, 1.96], [0.0, 5.545, 1.96], [-1.96, 6.931, 1.96], [1.96, 6.931, 1.96], [1.96, 2.772, 3.921], [-1.96, 2.772, 3.921], [0.0, 9.703, 3.921], [0.0, 4.158, 3.921], [-3.928, 5.505, 5.917], [0.006, 5.505, 5.917], [-1.961, 6.875, 5.808], [1.96, 6.91, 5.863], [1.959, 2.775, 7.674], [-1.961, 2.717, 7.822], [-0.01, 4.124, 7.915], [0.008, 9.668, 7.915], [-1.962, 6.788, 9.453], [1.958, 6.831, 9.742], [0.098, 5.319, 10.051], [3.818, 5.319, 10.05], [1.958, 2.822, 11.498], [-1.964, 2.94, 11.577], [-1.964, 5.627, 11.603], [0.099, 4.33, 12.707], [-0.106, 9.875, 12.708], [0.041, 1.525, 12.881], [-0.049, 7.07, 12.881], [1.956, 2.962, 14.261], [1.956, 5.756, 14.144], [-1.965, 2.991, 14.27], [-1.965, 5.635, 14.286], [0.011, 4.328, 15.546], [-0.02, 9.872, 15.546], [0.002, 1.554, 15.501], [-0.011, 7.098, 15.5], [1.956, 5.671, 16.872], [-1.965, 2.886, 16.927], [-1.965, 5.68, 16.916], [1.956, 2.895, 16.907], [-0.002, 4.24, 18.276], [-0.011, 7.011, 18.228], [-0.008, 9.784, 18.276], [0.002, 1.466, 18.229], [1.955, 2.86, 19.616], [1.956, 5.61, 19.606], [-1.965, 2.856, 19.62], [-1.965, 5.604, 19.615], [0.0, 1.46, 20.931], [-0.004, 4.227, 20.996], [-0.01, 7.004, 20.929], [-0.006, 9.77, 20.995], [-1.966, 5.596, 22.293], [1.956, 2.837, 22.339], [1.955, 5.59, 22.281], [-1.966, 2.836, 22.333]]}}, {"contact_face": "(100)", "contact_strains_percent": [1.1, -4.7], "area_angstrom2": 87.0, "formula": "Ge52Si53Ti25Zn59", "electron_barrier_eV": 0.46, "hole_barrier_eV": 0.57, "interface_energy_J_per_m2": 0.61, "rough_electron_barriers_at_the_semiconductors_upper_and_lower_faces_from_the_field_in_its_middle_eV": [0.53, 0.39], "k_mesh": [4, 2, 1], "largest_force_eV_per_angstrom": 0.091, "relaxation_settled": true, "thickest_mixed_layer_angstrom": 2.2, "contact_atoms": 84, "contact_atoms_over_3.6_angstrom_from_the_semiconductors": 46, "structure_from_the_learned_potential": {"lattice_angstrom": [[7.841, 0.0, 0.0], [0.0, 11.089, 0.0], [1.97, 0.177, 39.63]], "species": ["Zn", "Zn", "Zn", "Zn", "Zn", "Zn", "Zn", "Zn", "Zn", "Zn", "Zn", "Zn", "Zn", "Si", "Zn", "Zn", "Si", "Zn", "Ti", "Ti", "Ti", "Ti", "Ge", "Si", "Ti", "Si", "Ti", "Zn", "Si", "Ge", "Ge", "Ge", "Ge", "Si", "Si", "Ge", "Ge", "Si", "Ge", "Si", "Si", "Si", "Si", "Ge", "Ge", "Ge", "Si", "Ge", "Si", "Si", "Si", "Si", "Ge", "Ge", "Ge", "Ge", "Si", "Si", "Si", "Si", "Ge", "Ge", "Ge", "Ge", "Si", "Si", "Si", "Si", "Ge", "Ge", "Ge", "Ge", "Si", "Si", "Si", "Si", "Ge", "Ge", "Ge", "Ge", "Si", "Si", "Si", "Si", "Ge", "Ge", "Ge", "Ge", "Si", "Si", "Si", "Si", "Ge", "Ge", "Ge", "Ge", "Si", "Si", "Si", "Si", "Ge", "Ge", "Ge", "Ge", "Ge", "Ge", "Ge", "Si", "Si", "Ge", "Si", "Si", "Si", "Si", "Ge", "Ge", "Si", "Ge", "Ge", "Si", "Ge", "Ge", "Zn", "Ti", "Si", "Si", "Ge", "Si", "Si", "Ti", "Ti", "Zn", "Ti", "Ti", "Ge", "Zn", "Zn", "Zn", "Ti", "Ti", "Zn", "Zn", "Zn", "Zn", "Zn", "Zn", "Zn", "Zn", "Zn", "Zn", "Zn", "Zn", "Zn", "Ti", "Ti", "Ti", "Ti", "Ti", "Ti", "Zn", "Zn", "Zn", "Zn", "Zn", "Zn", "Zn", "Zn", "Zn", "Zn", "Zn", "Zn", "Zn", "Zn", "Zn", "Zn", "Zn", "Zn", "Ti", "Ti", "Ti", "Ti", "Ti", "Ti", "Zn", "Zn", "Zn", "Zn", "Zn", "Zn"], "cartesian_positions_angstrom": [[1.953, 10.679, -15.995], [5.924, 10.645, -15.908], [3.928, 8.779, -15.826], [1.936, 3.175, -15.795], [7.819, 5.122, -15.784], [1.935, 7.066, -15.792], [3.924, 5.127, -15.773], [5.876, 3.255, -15.751], [3.896, 1.456, -15.784], [5.889, 7.058, -15.709], [7.828, 8.908, -15.667], [7.836, 1.293, -15.617], [4.137, 10.578, -14.122], [1.966, 5.158, -13.959], [1.962, 0.992, -13.881], [5.863, 5.222, -13.892], [5.833, 1.564, -13.801], [1.962, 9.315, -13.829], [0.108, 3.316, -13.701], [3.787, 7.024, -13.695], [3.796, 3.312, -13.682], [0.114, 6.962, -13.687], [7.43, 9.407, -12.846], [5.846, 7.506, -12.16], [7.622, 0.836, -12.1], [1.897, 2.555, -12.044], [4.062, 1.114, -11.957], [4.052, 9.292, -11.978], [5.883, 3.093, -11.923], [1.928, 7.598, -11.943], [3.963, 5.087, -11.913], [7.766, 4.962, -11.842], [5.905, 1.392, -9.958], [3.944, 10.816, -9.954], [0.008, 10.882, -9.923], [1.962, 1.289, -9.94], [5.895, 7.019, -9.754], [3.938, 5.652, -9.64], [1.944, 6.956, -9.596], [7.82, 5.622, -9.601], [1.976, 2.705, -7.941], [5.887, 2.706, -7.92], [5.885, 8.372, -7.816], [7.828, 9.751, -7.811], [3.933, 9.74, -7.81], [3.933, 4.089, -7.852], [1.954, 8.404, -7.754], [0.008, 4.069, -7.822], [0.001, 0.042, -5.862], [0.001, 5.519, -5.888], [3.923, 0.037, -5.866], [3.925, 5.517, -5.897], [5.885, 6.922, -5.89], [5.882, 1.403, -5.898], [1.965, 6.917, -5.867], [1.966, 1.408, -5.907], [1.96, 2.772, -3.921], [1.96, 8.317, -3.921], [5.881, 2.772, -3.921], [5.881, 8.317, -3.921], [0.0, 9.703, -3.921], [0.0, 4.158, -3.921], [3.921, 9.703, -3.921], [3.921, 4.158, -3.921], [3.921, 5.545, -1.96], [3.921, 0.0, -1.96], [0.0, 5.545, -1.96], [0.0, 0.0, -1.96], [1.96, 1.386, -1.96], [1.96, 6.931, -1.96], [5.881, 1.386, -1.96], [5.881, 6.931, -1.96], [5.881, 8.317, 0.0], [5.881, 2.772, 0.0], [1.96, 8.317, 0.0], [1.96, 2.772, 0.0], [3.921, 4.158, 0.0], [3.921, 9.703, 0.0], [0.0, 4.158, 0.0], [0.0, 9.703, 0.0], [0.0, 0.0, 1.96], [0.0, 5.545, 1.96], [3.921, 0.0, 1.96], [3.921, 5.545, 1.96], [5.881, 6.931, 1.96], [5.881, 1.386, 1.96], [1.96, 6.931, 1.96], [1.96, 1.386, 1.96], [1.96, 2.772, 3.921], [1.96, 8.317, 3.921], [5.881, 2.772, 3.921], [5.881, 8.317, 3.921], [0.0, 9.703, 3.921], [0.0, 4.158, 3.921], [3.921, 9.703, 3.921], [3.921, 4.158, 3.921], [3.916, 5.566, 5.86], [3.918, -0.005, 5.886], [-0.005, 5.537, 5.904], [-0.003, -0.005, 5.874], [1.956, 1.398, 5.899], [1.95, 6.922, 5.883], [5.882, 1.399, 5.899], [5.886, 6.922, 5.884], [-0.004, 9.615, 7.77], [3.917, 9.622, 7.797], [3.914, 4.198, 7.822], [1.941, 2.838, 7.845], [5.886, 2.84, 7.846], [-0.005, 4.237, 7.937], [1.956, 8.243, 7.881], [5.876, 8.242, 7.883], [-0.009, 11.114, 9.592], [3.912, 11.082, 9.664], [1.962, 1.362, 9.702], [5.864, 1.362, 9.704], [3.914, 5.392, 9.904], [1.922, 6.96, 9.947], [5.91, 6.96, 9.951], [-0.005, 5.469, 10.046], [-0.006, 10.23, 11.773], [3.91, 10.009, 11.78], [3.917, 3.772, 11.812], [3.922, 6.943, 11.913], [1.923, 2.078, 11.983], [5.903, 2.065, 11.99], [-0.008, 3.938, 12.025], [1.853, 8.519, 12.035], [5.971, 8.533, 12.044], [1.92, 10.849, 13.674], [5.918, 10.851, 13.677], [3.917, 1.634, 13.822], [5.871, 3.598, 13.919], [1.965, 3.596, 13.921], [3.916, 5.29, 13.958], [-0.0, 1.641, 13.934], [0.001, 8.803, 14.074], [-0.001, 5.406, 14.088], [2.069, 7.068, 14.102], [5.77, 7.066, 14.104], [3.921, 8.944, 14.185], [-0.001, 10.867, 15.809], [3.919, 10.923, 15.821], [5.88, 1.606, 15.846], [1.963, 1.604, 15.847], [1.962, 9.07, 15.917], [5.882, 9.07, 15.916], [-0.001, 3.427, 15.926], [3.919, 3.395, 15.954], [-0.001, 7.149, 16.009], [5.909, 5.263, 16.045], [1.935, 5.264, 16.045], [3.92, 7.153, 16.118], [1.96, 3.41, 17.925], [1.959, 10.881, 17.886], [1.946, 7.172, 17.919], [5.882, 3.408, 17.923], [5.885, 10.882, 17.882], [5.897, 7.173, 17.92], [3.919, 5.276, 17.957], [3.92, 1.588, 17.887], [3.921, 9.048, 17.908], [0.002, 5.277, 17.974], [0.0, 1.598, 17.862], [0.0, 9.046, 17.883], [3.918, 3.468, 19.901], [3.927, 10.851, 19.86], [3.917, 7.149, 19.898], [0.006, 3.456, 19.916], [0.0, 10.861, 19.862], [0.007, 7.158, 19.9], [1.964, 5.302, 19.915], [1.962, 1.606, 19.894], [1.969, 9.013, 19.881], [5.884, 5.299, 19.894], [5.887, 1.61, 19.889], [5.882, 9.011, 19.874], [1.956, 3.428, 21.912], [1.951, 10.849, 21.836], [1.954, 7.182, 21.906], [5.889, 3.464, 21.888], [5.905, 10.855, 21.834], [5.891, 7.142, 21.877], [3.909, 5.305, 21.915], [3.925, 1.616, 21.808], [3.932, 8.996, 21.847], [0.014, 5.315, 21.927], [0.005, 1.621, 21.885], [0.003, 8.988, 21.856]]}, "structure_relaxed_in_r2scan": {"lattice_angstrom": [[7.841, 0.0, 0.0], [0.0, 11.089, 0.0], [1.975, 0.132, 39.586]], "species": ["Zn", "Zn", "Zn", "Zn", "Zn", "Zn", "Zn", "Zn", "Zn", "Zn", "Zn", "Zn", "Zn", "Si", "Zn", "Zn", "Si", "Zn", "Ti", "Ti", "Ti", "Ti", "Ge", "Si", "Ti", "Si", "Ti", "Zn", "Si", "Ge", "Ge", "Ge", "Ge", "Si", "Si", "Ge", "Ge", "Si", "Ge", "Si", "Si", "Si", "Si", "Ge", "Ge", "Ge", "Si", "Ge", "Si", "Si", "Si", "Si", "Ge", "Ge", "Ge", "Ge", "Si", "Si", "Si", "Si", "Ge", "Ge", "Ge", "Ge", "Si", "Si", "Si", "Si", "Ge", "Ge", "Ge", "Ge", "Si", "Si", "Si", "Si", "Ge", "Ge", "Ge", "Ge", "Si", "Si", "Si", "Si", "Ge", "Ge", "Ge", "Ge", "Si", "Si", "Si", "Si", "Ge", "Ge", "Ge", "Ge", "Si", "Si", "Si", "Si", "Ge", "Ge", "Ge", "Ge", "Ge", "Ge", "Ge", "Si", "Si", "Ge", "Si", "Si", "Si", "Si", "Ge", "Ge", "Si", "Ge", "Ge", "Si", "Ge", "Ge", "Zn", "Ti", "Si", "Si", "Ge", "Si", "Si", "Ti", "Ti", "Zn", "Ti", "Ti", "Ge", "Zn", "Zn", "Zn", "Ti", "Ti", "Zn", "Zn", "Zn", "Zn", "Zn", "Zn", "Zn", "Zn", "Zn", "Zn", "Zn", "Zn", "Zn", "Ti", "Ti", "Ti", "Ti", "Ti", "Ti", "Zn", "Zn", "Zn", "Zn", "Zn", "Zn", "Zn", "Zn", "Zn", "Zn", "Zn", "Zn", "Zn", "Zn", "Zn", "Zn", "Zn", "Zn", "Ti", "Ti", "Ti", "Ti", "Ti", "Ti", "Zn", "Zn", "Zn", "Zn", "Zn", "Zn"], "cartesian_positions_angstrom": [[1.92, 10.7, -15.953], [5.902, 10.673, -15.872], [3.913, 8.793, -15.822], [1.931, 3.186, -15.794], [7.817, 5.159, -15.781], [1.932, 7.084, -15.806], [3.92, 5.159, -15.78], [5.874, 3.276, -15.717], [3.904, 1.488, -15.763], [5.886, 7.072, -15.713], [7.792, 8.928, -15.661], [7.806, 1.309, -15.589], [4.049, 10.595, -14.135], [1.961, 5.144, -14.014], [1.949, 1.063, -13.891], [5.865, 5.268, -13.85], [5.824, 1.465, -13.828], [1.93, 9.267, -13.837], [0.083, 3.33, -13.703], [3.777, 7.044, -13.698], [3.833, 3.344, -13.682], [0.139, 6.99, -13.686], [7.403, 9.458, -12.852], [5.865, 7.571, -12.167], [7.632, 0.859, -12.064], [1.901, 2.606, -12.04], [4.039, 1.118, -11.97], [4.03, 9.297, -11.99], [5.92, 3.05, -11.963], [1.953, 7.565, -11.926], [3.923, 5.162, -11.943], [7.782, 5.063, -11.895], [5.903, 1.412, -9.969], [3.945, 10.82, -9.938], [0.007, 10.851, -9.901], [1.955, 1.296, -9.966], [5.897, 7.032, -9.764], [3.951, 5.644, -9.631], [1.942, 6.943, -9.578], [7.806, 5.612, -9.604], [1.971, 2.686, -7.944], [5.88, 2.697, -7.912], [5.889, 8.365, -7.813], [7.83, 9.748, -7.784], [3.942, 9.74, -7.797], [3.926, 4.076, -7.856], [1.961, 8.403, -7.752], [0.002, 4.054, -7.838], [0.003, 0.041, -5.849], [0.004, 5.51, -5.9], [3.921, 0.034, -5.857], [3.923, 5.51, -5.903], [5.884, 6.915, -5.892], [5.88, 1.396, -5.89], [1.964, 6.916, -5.869], [1.965, 1.406, -5.901], [1.96, 2.772, -3.921], [1.96, 8.317, -3.921], [5.881, 2.772, -3.921], [5.881, 8.317, -3.921], [0.0, 9.703, -3.921], [0.0, 4.158, -3.921], [3.921, 9.703, -3.921], [3.921, 4.158, -3.921], [3.921, 5.545, -1.96], [3.921, 0.0, -1.96], [0.0, 5.545, -1.96], [0.0, 0.0, -1.96], [1.96, 1.386, -1.96], [1.96, 6.931, -1.96], [5.881, 1.386, -1.96], [5.881, 6.931, -1.96], [5.881, 8.317, 0.0], [5.881, 2.772, 0.0], [1.96, 8.317, 0.0], [1.96, 2.772, 0.0], [3.921, 4.158, 0.0], [3.921, 9.703, 0.0], [0.0, 4.158, 0.0], [0.0, 9.703, 0.0], [0.0, 0.0, 1.96], [0.0, 5.545, 1.96], [3.921, 0.0, 1.96], [3.921, 5.545, 1.96], [5.881, 6.931, 1.96], [5.881, 1.386, 1.96], [1.96, 6.931, 1.96], [1.96, 1.386, 1.96], [1.96, 2.772, 3.921], [1.96, 8.317, 3.921], [5.881, 2.772, 3.921], [5.881, 8.317, 3.921], [0.0, 9.703, 3.921], [0.0, 4.158, 3.921], [3.921, 9.703, 3.921], [3.921, 4.158, 3.921], [3.92, 5.581, 5.85], [3.92, -0.002, 5.885], [-0.0, 5.545, 5.897], [-0.0, -0.005, 5.89], [1.957, 1.404, 5.902], [1.949, 6.929, 5.88], [5.884, 1.404, 5.902], [5.891, 6.929, 5.88], [-0.0, 9.625, 7.804], [3.92, 9.625, 7.791], [3.92, 4.224, 7.806], [1.954, 2.863, 7.836], [5.886, 2.864, 7.836], [-0.0, 4.254, 7.931], [1.958, 8.254, 7.88], [5.882, 8.254, 7.879], [-0.001, 11.157, 9.603], [3.92, 11.09, 9.633], [1.984, 1.396, 9.693], [5.857, 1.396, 9.692], [3.92, 5.45, 9.864], [1.909, 7.004, 9.961], [5.93, 7.004, 9.96], [-0.001, 5.485, 10.052], [-0.002, 10.648, 11.919], [3.922, 10.054, 11.778], [3.919, 3.814, 11.824], [3.92, 6.828, 11.958], [1.974, 1.894, 12.046], [5.867, 1.897, 12.045], [0.0, 4.04, 12.084], [1.968, 8.508, 12.055], [5.876, 8.506, 12.055], [1.938, 10.801, 13.648], [5.902, 10.802, 13.648], [3.92, 1.615, 13.837], [5.87, 3.581, 13.879], [1.968, 3.58, 13.877], [3.92, 5.242, 14.02], [-0.001, 1.651, 13.943], [0.0, 8.703, 13.824], [-0.001, 5.419, 14.111], [2.083, 7.019, 14.088], [5.757, 7.019, 14.088], [3.92, 8.889, 14.167], [-0.0, 10.792, 15.782], [3.92, 10.883, 15.79], [5.874, 1.58, 15.822], [1.966, 1.579, 15.822], [1.942, 9.029, 15.888], [5.9, 9.029, 15.886], [-0.001, 3.418, 15.899], [3.92, 3.374, 15.924], [-0.001, 7.184, 15.968], [5.904, 5.23, 16.031], [1.936, 5.228, 16.028], [3.921, 7.111, 16.105], [1.959, 3.391, 17.902], [1.965, 10.852, 17.851], [1.933, 7.144, 17.902], [5.88, 3.386, 17.903], [5.876, 10.851, 17.848], [5.908, 7.151, 17.906], [3.92, 5.262, 17.952], [3.919, 1.566, 17.852], [3.919, 9.013, 17.894], [-0.001, 5.253, 17.949], [0.001, 1.576, 17.818], [0.002, 9.026, 17.879], [3.916, 3.442, 19.871], [3.923, 10.828, 19.837], [3.916, 7.141, 19.873], [0.002, 3.426, 19.891], [-0.003, 10.841, 19.831], [0.004, 7.14, 19.878], [1.963, 5.275, 19.898], [1.962, 1.587, 19.867], [1.958, 8.994, 19.86], [5.876, 5.275, 19.875], [5.879, 1.586, 19.865], [5.881, 8.996, 19.861], [1.944, 3.398, 21.896], [1.945, 10.835, 21.809], [1.96, 7.166, 21.868], [5.897, 3.434, 21.864], [5.895, 10.841, 21.818], [5.881, 7.126, 21.834], [3.907, 5.275, 21.87], [3.92, 1.591, 21.775], [3.927, 8.986, 21.818], [0.018, 5.299, 21.882], [-0.001, 1.595, 21.827], [-0.002, 8.974, 21.828]]}}, {"contact_face": "(100)", "contact_strains_percent": [1.1, -4.7], "area_angstrom2": 87.0, "formula": "Ge52Si52Ti27Zn61", "electron_barrier_eV": 0.48, "hole_barrier_eV": 0.56, "interface_energy_J_per_m2": 0.47, "rough_electron_barriers_at_the_semiconductors_upper_and_lower_faces_from_the_field_in_its_middle_eV": [0.41, 0.55], "k_mesh": [6, 2, 1], "largest_force_eV_per_angstrom": 0.076, "relaxation_settled": true, "thickest_mixed_layer_angstrom": 0.5, "contact_atoms": 88, "contact_atoms_over_3.6_angstrom_from_the_semiconductors": 60, "structure_from_the_learned_potential": {"lattice_angstrom": [[0.0, 5.545, 0.0], [-15.682, 0.0, 0.0], [6.327, 2.747, 39.643]], "species": ["Zn", "Zn", "Zn", "Zn", "Zn", "Zn", "Zn", "Zn", "Zn", "Zn", "Zn", "Zn", "Zn", "Zn", "Zn", "Zn", "Ti", "Ti", "Ti", "Ti", "Zn", "Ti", "Ti", "Zn", "Si", "Si", "Si", "Ge", "Si", "Ge", "Ge", "Zn", "Ge", "Ti", "Si", "Si", "Ge", "Ge", "Ge", "Si", "Ge", "Si", "Si", "Si", "Ge", "Si", "Si", "Ge", "Ge", "Ge", "Si", "Si", "Si", "Si", "Ge", "Ge", "Ge", "Ge", "Si", "Si", "Si", "Si", "Ge", "Ge", "Ge", "Ge", "Si", "Si", "Si", "Si", "Ge", "Ge", "Ge", "Ge", "Si", "Si", "Si", "Si", "Ge", "Ge", "Ge", "Ge", "Si", "Si", "Si", "Si", "Ge", "Ge", "Ge", "Ge", "Si", "Si", "Si", "Si", "Ge", "Ge", "Ge", "Ge", "Si", "Si", "Si", "Si", "Ge", "Ge", "Ge", "Ge", "Ge", "Si", "Ge", "Ge", "Ge", "Si", "Si", "Si", "Ge", "Si", "Si", "Ge", "Ge", "Si", "Si", "Ge", "Ti", "Ti", "Ge", "Ge", "Ge", "Si", "Si", "Ge", "Si", "Si", "Ti", "Ti", "Ti", "Ti", "Zn", "Zn", "Ti", "Zn", "Ti", "Zn", "Zn", "Zn", "Zn", "Zn", "Zn", "Zn", "Zn", "Zn", "Zn", "Zn", "Zn", "Zn", "Zn", "Zn", "Ti", "Ti", "Ti", "Ti", "Ti", "Ti", "Zn", "Zn", "Zn", "Zn", "Zn", "Zn", "Zn", "Zn", "Zn", "Zn", "Zn", "Zn", "Zn", "Zn", "Zn", "Zn", "Zn", "Zn", "Ti", "Ti", "Ti", "Ti", "Ti", "Ti", "Zn", "Zn", "Zn", "Zn", "Zn", "Zn"], "cartesian_positions_angstrom": [[-13.072, 1.972, -15.926], [-10.391, 1.996, -15.906], [-5.202, 1.843, -15.886], [-2.587, 1.9, -15.873], [-10.374, 4.874, -15.897], [-15.634, 1.958, -15.886], [-5.203, 4.632, -15.875], [-13.095, 4.867, -15.886], [-15.661, 4.728, -15.862], [-7.815, 4.707, -15.846], [-2.593, 4.663, -15.838], [-7.853, 1.916, -15.837], [-11.766, 3.405, -14.348], [-6.646, 3.2, -14.021], [-1.266, 3.314, -13.995], [-3.825, 0.424, -13.882], [-1.218, 0.594, -13.864], [-3.979, 3.192, -13.861], [-11.66, 0.636, -13.869], [-6.443, 0.488, -13.86], [-14.283, 0.627, -13.853], [-14.308, 3.386, -13.831], [-9.244, 3.526, -13.782], [-9.048, 0.772, -13.746], [-2.501, 1.995, -12.17], [-12.917, 2.158, -12.106], [-5.415, 2.008, -12.078], [-15.688, 4.671, -12.007], [-10.467, 2.135, -12.001], [-5.227, 4.58, -11.995], [-7.863, 4.654, -11.987], [-2.559, 4.593, -11.948], [-11.615, 4.377, -11.955], [-15.55, 1.942, -11.713], [-3.943, 5.431, -9.894], [-7.836, 0.085, -9.828], [-9.877, 1.333, -9.803], [-13.618, 1.372, -9.796], [-2.006, 1.409, -9.795], [-15.662, 5.584, -9.796], [-5.822, 1.418, -9.771], [-11.755, 5.397, -9.756], [-9.797, 2.754, -7.87], [-13.703, 2.75, -7.837], [-7.848, 4.172, -7.899], [-1.973, 2.8, -7.852], [-5.874, 2.81, -7.847], [-3.918, 4.17, -7.846], [-15.662, 4.146, -7.851], [-11.755, 4.105, -7.78], [-11.751, 0.007, -5.871], [-7.838, -0.016, -5.901], [-3.922, 0.016, -5.889], [-0.004, -0.002, -5.886], [-13.725, 1.372, -5.874], [-9.782, 1.385, -5.889], [-5.887, 1.395, -5.894], [-1.956, 1.397, -5.891], [-9.802, 2.772, -3.921], [-5.881, 2.772, -3.921], [-1.96, 2.772, -3.921], [-13.722, 2.772, -3.921], [-11.762, 4.158, -3.921], [-7.841, 4.158, -3.921], [-3.921, 4.158, -3.921], [0.0, 4.158, -3.921], [-7.841, 0.0, -1.96], [-3.921, 0.0, -1.96], [0.0, 0.0, -1.96], [-11.762, 0.0, -1.96], [-9.802, 1.386, -1.96], [-5.881, 1.386, -1.96], [-1.96, 1.386, -1.96], [-13.722, 1.386, -1.96], [-5.881, 2.772, 0.0], [-1.96, 2.772, 0.0], [-13.722, 2.772, 0.0], [-9.802, 2.772, 0.0], [-7.841, 4.158, 0.0], [-3.921, 4.158, 0.0], [0.0, 4.158, 0.0], [-11.762, 4.158, 0.0], [-3.921, 0.0, 1.96], [0.0, 0.0, 1.96], [-11.762, 0.0, 1.96], [-7.841, 0.0, 1.96], [-5.881, 1.386, 1.96], [-1.96, 1.386, 1.96], [-13.722, 1.386, 1.96], [-9.802, 1.386, 1.96], [-1.96, 2.772, 3.921], [-13.722, 2.772, 3.921], [-9.802, 2.772, 3.921], [-5.881, 2.772, 3.921], [-3.921, 4.158, 3.921], [0.0, 4.158, 3.921], [-11.762, 4.158, 3.921], [-7.841, 4.158, 3.921], [-0.018, 0.013, 5.89], [-11.763, 0.019, 5.868], [-7.844, -0.001, 5.876], [-3.912, -0.016, 5.906], [-1.968, 1.406, 5.908], [-13.73, 1.394, 5.884], [-9.803, 1.386, 5.877], [-5.87, 1.37, 5.881], [-7.849, 4.104, 7.797], [-13.732, 2.843, 7.804], [-11.746, 4.171, 7.816], [-3.932, 4.112, 7.874], [-0.013, 4.181, 7.861], [-9.807, 2.751, 7.85], [-5.903, 2.735, 7.854], [-1.941, 2.756, 7.918], [-13.752, 1.495, 9.733], [-11.812, 5.561, 9.786], [-7.857, 5.381, 9.788], [-9.745, 1.33, 9.785], [-5.976, 1.325, 9.798], [-3.927, 5.501, 9.856], [-15.578, 5.499, 9.872], [-1.909, 1.333, 9.871], [-11.666, 1.714, 11.785], [-4.117, 1.912, 11.743], [-12.145, 4.429, 11.904], [-7.894, 4.358, 11.973], [-14.744, 4.603, 11.969], [-9.146, 2.187, 12.043], [-14.282, 2.061, 12.084], [-4.029, 4.678, 12.099], [-6.735, 2.081, 12.112], [-1.576, 2.0, 12.221], [-10.559, 3.348, 13.811], [-13.277, 0.461, 13.813], [-5.465, 3.392, 13.836], [-0.11, 3.18, 13.852], [-5.465, 0.625, 13.879], [-0.255, 0.412, 13.84], [-8.091, 0.6, 13.877], [-10.673, 0.55, 14.016], [-2.851, 0.618, 13.911], [-2.772, 3.392, 13.923], [-13.155, 3.174, 14.129], [-8.022, 3.34, 14.354], [-1.482, 4.674, 15.823], [-14.563, 4.629, 15.863], [-11.951, 4.663, 15.891], [-4.109, 2.005, 15.886], [-4.106, 4.729, 15.878], [-6.683, 4.831, 15.892], [-14.575, 1.8, 15.888], [-11.937, 1.865, 15.934], [-9.378, 4.78, 15.927], [-1.493, 1.922, 15.888], [-6.676, 1.941, 15.939], [-9.369, 1.932, 15.951], [-0.184, 3.264, 17.842], [-13.261, 0.457, 17.871], [-5.414, 3.39, 17.87], [-2.791, 0.557, 17.828], [-10.654, 3.31, 17.884], [-8.024, 0.585, 17.883], [-0.187, 0.49, 17.845], [-13.262, 3.244, 17.841], [-5.403, 0.607, 17.863], [-2.796, 3.338, 17.846], [-10.648, 0.531, 17.89], [-8.035, 3.359, 17.845], [-1.485, 4.691, 19.823], [-14.56, 1.868, 19.832], [-6.712, 4.762, 19.833], [-4.095, 1.973, 19.818], [-11.95, 4.654, 19.848], [-9.336, 1.95, 19.842], [-14.565, 4.628, 19.834], [-11.951, 1.882, 19.846], [-4.092, 4.753, 19.824], [-1.486, 1.912, 19.816], [-9.333, 4.709, 19.847], [-6.714, 1.982, 19.832], [-0.194, 3.251, 21.816], [-13.252, 0.461, 21.81], [-5.409, 3.387, 21.784], [-2.784, 0.582, 21.799], [-10.652, 3.289, 21.826], [-8.023, 0.594, 21.798], [-0.185, 0.486, 21.815], [-13.263, 3.238, 21.814], [-5.402, 0.618, 21.821], [-2.793, 3.352, 21.792], [-10.639, 0.524, 21.825], [-8.034, 3.357, 21.793]]}, "structure_relaxed_in_r2scan": {"lattice_angstrom": [[0.0, 5.545, 0.0], [-15.682, 0.0, 0.0], [6.321, 2.752, 39.611]], "species": ["Zn", "Zn", "Zn", "Zn", "Zn", "Zn", "Zn", "Zn", "Zn", "Zn", "Zn", "Zn", "Zn", "Zn", "Zn", "Zn", "Ti", "Ti", "Ti", "Ti", "Zn", "Ti", "Ti", "Zn", "Si", "Si", "Si", "Ge", "Si", "Ge", "Ge", "Zn", "Ge", "Ti", "Si", "Si", "Ge", "Ge", "Ge", "Si", "Ge", "Si", "Si", "Si", "Ge", "Si", "Si", "Ge", "Ge", "Ge", "Si", "Si", "Si", "Si", "Ge", "Ge", "Ge", "Ge", "Si", "Si", "Si", "Si", "Ge", "Ge", "Ge", "Ge", "Si", "Si", "Si", "Si", "Ge", "Ge", "Ge", "Ge", "Si", "Si", "Si", "Si", "Ge", "Ge", "Ge", "Ge", "Si", "Si", "Si", "Si", "Ge", "Ge", "Ge", "Ge", "Si", "Si", "Si", "Si", "Ge", "Ge", "Ge", "Ge", "Si", "Si", "Si", "Si", "Ge", "Ge", "Ge", "Ge", "Ge", "Si", "Ge", "Ge", "Ge", "Si", "Si", "Si", "Ge", "Si", "Si", "Ge", "Ge", "Si", "Si", "Ge", "Ti", "Ti", "Ge", "Ge", "Ge", "Si", "Si", "Ge", "Si", "Si", "Ti", "Ti", "Ti", "Ti", "Zn", "Zn", "Ti", "Zn", "Ti", "Zn", "Zn", "Zn", "Zn", "Zn", "Zn", "Zn", "Zn", "Zn", "Zn", "Zn", "Zn", "Zn", "Zn", "Zn", "Ti", "Ti", "Ti", "Ti", "Ti", "Ti", "Zn", "Zn", "Zn", "Zn", "Zn", "Zn", "Zn", "Zn", "Zn", "Zn", "Zn", "Zn", "Zn", "Zn", "Zn", "Zn", "Zn", "Zn", "Ti", "Ti", "Ti", "Ti", "Ti", "Ti", "Zn", "Zn", "Zn", "Zn", "Zn", "Zn"], "cartesian_positions_angstrom": [[-13.065, 1.954, -15.912], [-10.382, 1.998, -15.894], [-5.2, 1.844, -15.861], [-2.597, 1.902, -15.873], [-10.376, 4.868, -15.884], [-15.634, 1.95, -15.883], [-5.192, 4.632, -15.849], [-13.082, 4.853, -15.861], [-15.643, 4.724, -15.846], [-7.818, 4.706, -15.83], [-2.584, 4.653, -15.824], [-7.842, 1.901, -15.821], [-11.773, 3.408, -14.314], [-6.647, 3.177, -14.002], [-1.268, 3.296, -14.015], [-3.815, 0.447, -13.964], [-1.2, 0.599, -13.87], [-3.968, 3.192, -13.872], [-11.66, 0.663, -13.87], [-6.424, 0.455, -13.847], [-14.285, 0.596, -13.86], [-14.317, 3.342, -13.823], [-9.251, 3.519, -13.77], [-9.047, 0.74, -13.745], [-2.516, 1.968, -12.168], [-12.908, 2.165, -12.072], [-5.365, 1.965, -12.076], [-15.706, 4.621, -11.971], [-10.463, 2.181, -11.956], [-5.17, 4.588, -11.962], [-7.907, 4.622, -11.965], [-2.554, 4.608, -12.057], [-11.629, 4.427, -11.939], [-15.568, 1.906, -11.718], [-3.985, 5.435, -9.86], [-7.846, 0.085, -9.818], [-9.883, 1.357, -9.768], [-13.627, 1.382, -9.782], [-2.027, 1.389, -9.807], [-15.67, 5.563, -9.777], [-5.844, 1.439, -9.762], [-11.76, 5.42, -9.714], [-9.799, 2.775, -7.843], [-13.703, 2.762, -7.825], [-7.855, 4.192, -7.88], [-1.976, 2.782, -7.853], [-5.891, 2.816, -7.828], [-3.926, 4.151, -7.839], [-15.672, 4.141, -7.837], [-11.759, 4.114, -7.757], [-11.754, 0.017, -5.861], [-7.842, -0.007, -5.888], [-3.921, 0.014, -5.893], [-0.002, -0.002, -5.88], [-13.73, 1.376, -5.871], [-9.784, 1.39, -5.882], [-5.892, 1.392, -5.889], [-1.956, 1.392, -5.889], [-9.802, 2.772, -3.921], [-5.881, 2.772, -3.921], [-1.96, 2.772, -3.921], [-13.722, 2.772, -3.921], [-11.762, 4.158, -3.921], [-7.841, 4.158, -3.921], [-3.921, 4.158, -3.921], [0.0, 4.158, -3.921], [-7.841, 0.0, -1.96], [-3.921, 0.0, -1.96], [0.0, 0.0, -1.96], [-11.762, 0.0, -1.96], [-9.802, 1.386, -1.96], [-5.881, 1.386, -1.96], [-1.96, 1.386, -1.96], [-13.722, 1.386, -1.96], [-5.881, 2.772, 0.0], [-1.96, 2.772, 0.0], [-13.722, 2.772, 0.0], [-9.802, 2.772, 0.0], [-7.841, 4.158, 0.0], [-3.921, 4.158, 0.0], [0.0, 4.158, 0.0], [-11.762, 4.158, 0.0], [-3.921, 0.0, 1.96], [0.0, 0.0, 1.96], [-11.762, 0.0, 1.96], [-7.841, 0.0, 1.96], [-5.881, 1.386, 1.96], [-1.96, 1.386, 1.96], [-13.722, 1.386, 1.96], [-9.802, 1.386, 1.96], [-1.96, 2.772, 3.921], [-13.722, 2.772, 3.921], [-9.802, 2.772, 3.921], [-5.881, 2.772, 3.921], [-3.921, 4.158, 3.921], [0.0, 4.158, 3.921], [-11.762, 4.158, 3.921], [-7.841, 4.158, 3.921], [-0.014, 0.008, 5.891], [-11.759, 0.013, 5.869], [-7.846, 0.002, 5.87], [-3.914, -0.013, 5.898], [-1.969, 1.397, 5.902], [-13.726, 1.391, 5.885], [-9.805, 1.386, 5.872], [-5.873, 1.372, 5.881], [-7.851, 4.112, 7.782], [-13.722, 2.835, 7.806], [-11.738, 4.164, 7.818], [-3.926, 4.12, 7.862], [-0.015, 4.159, 7.846], [-9.802, 2.746, 7.845], [-5.901, 2.754, 7.841], [-1.946, 2.745, 7.902], [-13.772, 1.467, 9.727], [-11.828, 5.542, 9.774], [-7.842, 5.415, 9.752], [-9.751, 1.341, 9.794], [-5.967, 1.363, 9.788], [-3.942, 5.497, 9.837], [-15.594, 5.484, 9.834], [-1.916, 1.346, 9.877], [-11.662, 1.682, 11.808], [-4.099, 1.896, 11.76], [-12.182, 4.4, 11.894], [-7.821, 4.41, 11.968], [-14.792, 4.616, 11.961], [-9.148, 2.255, 12.026], [-14.271, 2.071, 12.076], [-4.041, 4.674, 12.084], [-6.748, 2.09, 12.09], [-1.539, 1.993, 12.233], [-10.566, 3.355, 13.82], [-13.259, 0.466, 13.809], [-5.452, 3.326, 13.846], [-0.101, 3.184, 13.864], [-5.468, 0.571, 13.893], [-0.245, 0.433, 13.87], [-8.094, 0.648, 13.885], [-10.668, 0.589, 14.09], [-2.855, 0.634, 13.9], [-2.768, 3.378, 13.924], [-13.152, 3.192, 14.145], [-8.024, 3.349, 14.331], [-1.484, 4.669, 15.807], [-14.57, 4.648, 15.859], [-11.94, 4.662, 15.891], [-4.111, 1.99, 15.892], [-4.112, 4.73, 15.866], [-6.689, 4.814, 15.879], [-14.576, 1.805, 15.893], [-11.954, 1.885, 15.954], [-9.359, 4.77, 15.926], [-1.487, 1.923, 15.888], [-6.688, 1.936, 15.944], [-9.372, 1.93, 15.963], [-0.182, 3.28, 17.833], [-13.255, 0.467, 17.883], [-5.412, 3.388, 17.859], [-2.781, 0.539, 17.826], [-10.653, 3.308, 17.88], [-8.015, 0.578, 17.88], [-0.185, 0.495, 17.834], [-13.262, 3.262, 17.848], [-5.398, 0.591, 17.847], [-2.792, 3.329, 17.822], [-10.641, 0.53, 17.872], [-8.032, 3.355, 17.838], [-1.488, 4.681, 19.813], [-14.564, 1.874, 19.83], [-6.712, 4.761, 19.823], [-4.098, 1.969, 19.803], [-11.951, 4.647, 19.844], [-9.334, 1.942, 19.835], [-14.57, 4.636, 19.833], [-11.946, 1.877, 19.837], [-4.092, 4.749, 19.817], [-1.484, 1.917, 19.806], [-9.332, 4.711, 19.842], [-6.716, 1.99, 19.82], [-0.2, 3.256, 21.807], [-13.249, 0.476, 21.786], [-5.413, 3.385, 21.766], [-2.777, 0.577, 21.778], [-10.654, 3.271, 21.806], [-8.013, 0.591, 21.786], [-0.181, 0.496, 21.826], [-13.266, 3.245, 21.804], [-5.397, 0.606, 21.803], [-2.796, 3.347, 21.797], [-10.633, 0.518, 21.812], [-8.034, 3.348, 21.78]]}}, {"contact_face": "(110)", "contact_strains_percent": [1.1, 1.1], "area_angstrom2": 65.2, "formula": "Ge40Si38Ti19Zn48", "electron_barrier_eV": 0.66, "hole_barrier_eV": 0.37, "interface_energy_J_per_m2": 0.74, "k_mesh": [4, 4, 1], "largest_force_eV_per_angstrom": 0.064, "relaxation_settled": true, "thickest_mixed_layer_angstrom": 0.6, "contact_atoms": 67, "contact_atoms_over_3.6_angstrom_from_the_semiconductors": 46, "structure_from_the_learned_potential": {"lattice_angstrom": [[3.921, 5.545, 0.0], [-7.841, 5.545, 0.0], [0.53, 0.949, 40.613]], "species": ["Ti", "Ti", "Ti", "Zn", "Zn", "Zn", "Zn", "Zn", "Zn", "Zn", "Zn", "Zn", "Zn", "Zn", "Zn", "Ti", "Ti", "Ti", "Ge", "Si", "Si", "Ge", "Ge", "Ti", "Si", "Ge", "Si", "Ge", "Si", "Ge", "Si", "Si", "Ge", "Ge", "Si", "Ge", "Si", "Si", "Si", "Ge", "Ge", "Ge", "Si", "Si", "Si", "Ge", "Ge", "Ge", "Si", "Si", "Si", "Ge", "Ge", "Ge", "Si", "Si", "Si", "Ge", "Ge", "Ge", "Si", "Si", "Si", "Ge", "Ge", "Ge", "Si", "Si", "Si", "Ge", "Ge", "Ge", "Si", "Si", "Si", "Ge", "Ge", "Ge", "Ge", "Ge", "Si", "Ge", "Si", "Si", "Si", "Ge", "Si", "Ge", "Si", "Ge", "Ge", "Si", "Ge", "Ge", "Si", "Si", "Ge", "Ti", "Ti", "Ti", "Zn", "Zn", "Zn", "Zn", "Zn", "Zn", "Zn", "Zn", "Zn", "Zn", "Zn", "Ti", "Zn", "Ti", "Ti", "Zn", "Zn", "Zn", "Zn", "Zn", "Zn", "Zn", "Zn", "Zn", "Ti", "Ti", "Ti", "Zn", "Zn", "Zn", "Zn", "Zn", "Zn", "Zn", "Zn", "Zn", "Ti", "Ti", "Ti", "Zn", "Zn", "Zn", "Zn", "Zn", "Zn"], "cartesian_positions_angstrom": [[-2.842, 9.021, -15.883], [-1.541, 5.256, -15.848], [-0.215, 1.609, -15.804], [-4.14, 4.338, -15.811], [-5.479, 8.096, -15.769], [1.074, 6.223, -15.752], [-3.532, 6.686, -14.689], [-0.85, 7.608, -14.54], [2.961, 4.827, -14.516], [0.406, 3.926, -14.406], [-2.117, 2.942, -14.396], [-6.064, 5.762, -14.382], [-1.492, 5.414, -13.19], [-2.838, 9.061, -13.184], [-0.14, 1.44, -13.09], [-4.032, 4.263, -12.996], [-5.53, 8.173, -12.842], [1.073, 6.276, -12.805], [-3.501, 6.734, -12.146], [3.307, 4.832, -11.889], [-1.122, 7.701, -11.848], [0.268, 3.922, -11.527], [-2.13, 3.152, -11.5], [-5.851, 5.539, -11.513], [-3.666, 4.947, -10.228], [-6.13, 7.608, -10.142], [0.046, 0.159, -9.78], [-1.939, 6.732, -9.749], [0.091, 5.493, -9.708], [1.957, 6.964, -9.696], [-5.859, 8.404, -7.888], [-2.0, 8.26, -7.888], [-3.937, 4.078, -7.932], [-3.879, 9.761, -7.866], [-1.949, 2.783, -7.75], [0.012, 4.17, -7.728], [-3.938, 5.508, -5.953], [-7.806, 5.552, -5.874], [-0.012, 5.58, -5.832], [-1.99, 6.928, -5.885], [-5.853, 6.95, -5.935], [1.979, 6.908, -5.841], [-1.96, 8.317, -3.921], [-5.881, 8.317, -3.921], [-1.96, 2.772, -3.921], [-3.921, 4.158, -3.921], [-3.921, 9.703, -3.921], [0.0, 4.158, -3.921], [-3.921, 5.545, -1.96], [0.0, 0.0, -1.96], [0.0, 5.545, -1.96], [-1.96, 6.931, -1.96], [-5.881, 6.931, -1.96], [1.96, 6.931, -1.96], [-1.96, 8.317, 0.0], [-5.881, 8.317, 0.0], [-1.96, 2.772, 0.0], [-3.921, 4.158, 0.0], [-3.921, 9.703, 0.0], [0.0, 4.158, 0.0], [-3.921, 5.545, 1.96], [-7.841, 5.545, 1.96], [0.0, 5.545, 1.96], [-1.96, 6.931, 1.96], [-5.881, 6.931, 1.96], [1.96, 6.931, 1.96], [-1.96, 8.317, 3.921], [1.96, 2.772, 3.921], [-1.96, 2.772, 3.921], [-3.921, 4.158, 3.921], [-3.921, 9.703, 3.921], [0.0, 4.158, 3.921], [-3.916, 5.531, 5.898], [-7.854, 5.553, 5.877], [-0.004, 5.543, 5.883], [-1.962, 6.932, 5.883], [-5.876, 6.917, 5.877], [1.95, 6.941, 5.899], [-0.001, 4.132, 7.828], [-3.932, 9.704, 7.828], [-1.969, 8.335, 7.834], [-3.924, 4.17, 7.888], [-5.885, 8.301, 7.836], [-1.967, 2.752, 7.895], [-0.004, 5.555, 9.755], [-1.971, 6.919, 9.76], [-3.92, 11.047, 9.823], [-5.906, 6.944, 9.822], [-3.946, 5.546, 9.877], [1.976, 6.921, 9.888], [-3.798, 9.539, 11.731], [1.802, 2.846, 11.796], [-0.141, 4.466, 11.841], [-3.92, 4.163, 11.845], [-1.8, 7.984, 11.894], [-1.957, 2.742, 11.889], [-6.867, 6.25, 13.012], [0.112, 2.878, 13.797], [-1.017, 6.247, 13.843], [-2.15, 9.603, 13.817], [-4.951, 9.014, 14.015], [-2.341, 1.715, 14.028], [-3.605, 5.235, 14.036], [3.552, 5.826, 15.228], [-5.575, 6.665, 15.252], [-2.999, 7.532, 15.274], [0.967, 4.953, 15.285], [-1.667, 4.021, 15.388], [-0.351, 8.464, 15.389], [0.317, 2.57, 16.614], [-2.335, 9.916, 16.613], [-4.925, 9.023, 16.591], [-1.013, 6.244, 16.676], [-3.663, 5.292, 16.661], [1.642, 7.188, 16.659], [3.591, 5.79, 17.968], [-1.66, 3.939, 18.032], [-2.98, 7.626, 17.982], [0.971, 4.864, 17.992], [-0.35, 8.542, 18.032], [-5.599, 6.711, 17.975], [1.613, 7.162, 19.373], [-3.625, 5.321, 19.367], [-4.925, 9.022, 19.334], [-1.008, 6.236, 19.376], [-2.309, 9.944, 19.344], [0.302, 2.55, 19.355], [0.964, 4.859, 20.712], [-0.35, 8.55, 20.716], [-5.58, 6.715, 20.716], [-1.656, 3.923, 20.73], [-2.98, 7.63, 20.688], [3.57, 5.788, 20.709], [-1.005, 6.232, 22.069], [-2.311, 9.953, 22.051], [0.306, 2.543, 22.081], [-3.619, 5.314, 22.084], [-4.923, 9.032, 22.079], [1.605, 7.156, 22.104], [-1.66, 3.913, 23.442], [-2.952, 7.641, 23.358], [3.568, 5.797, 23.426], [-0.347, 8.544, 23.416], [-5.55, 6.735, 23.472], [0.966, 4.853, 23.444]]}, "structure_relaxed_in_r2scan": {"lattice_angstrom": [[3.921, 5.545, 0.0], [-7.841, 5.545, 0.0], [0.534, 0.958, 40.61]], "species": ["Ti", "Ti", "Ti", "Zn", "Zn", "Zn", "Zn", "Zn", "Zn", "Zn", "Zn", "Zn", "Zn", "Zn", "Zn", "Ti", "Ti", "Ti", "Ge", "Si", "Si", "Ge", "Ge", "Ti", "Si", "Ge", "Si", "Ge", "Si", "Ge", "Si", "Si", "Ge", "Ge", "Si", "Ge", "Si", "Si", "Si", "Ge", "Ge", "Ge", "Si", "Si", "Si", "Ge", "Ge", "Ge", "Si", "Si", "Si", "Ge", "Ge", "Ge", "Si", "Si", "Si", "Ge", "Ge", "Ge", "Si", "Si", "Si", "Ge", "Ge", "Ge", "Si", "Si", "Si", "Ge", "Ge", "Ge", "Si", "Si", "Si", "Ge", "Ge", "Ge", "Ge", "Ge", "Si", "Ge", "Si", "Si", "Si", "Ge", "Si", "Ge", "Si", "Ge", "Ge", "Si", "Ge", "Ge", "Si", "Si", "Ge", "Ti", "Ti", "Ti", "Zn", "Zn", "Zn", "Zn", "Zn", "Zn", "Zn", "Zn", "Zn", "Zn", "Zn", "Ti", "Zn", "Ti", "Ti", "Zn", "Zn", "Zn", "Zn", "Zn", "Zn", "Zn", "Zn", "Zn", "Ti", "Ti", "Ti", "Zn", "Zn", "Zn", "Zn", "Zn", "Zn", "Zn", "Zn", "Zn", "Ti", "Ti", "Ti", "Zn", "Zn", "Zn", "Zn", "Zn", "Zn"], "cartesian_positions_angstrom": [[-2.842, 9.006, -15.848], [-1.56, 5.252, -15.848], [-0.208, 1.593, -15.797], [-4.145, 4.328, -15.805], [-5.489, 8.089, -15.768], [1.078, 6.21, -15.755], [-3.568, 6.671, -14.694], [-0.835, 7.585, -14.553], [2.957, 4.822, -14.506], [0.398, 3.908, -14.43], [-2.13, 2.944, -14.414], [-6.075, 5.759, -14.388], [-1.492, 5.392, -13.163], [-2.832, 9.039, -13.146], [-0.188, 1.449, -13.073], [-4.037, 4.205, -12.979], [-5.571, 8.205, -12.799], [1.069, 6.259, -12.812], [-3.524, 6.722, -12.179], [3.332, 4.829, -11.861], [-1.139, 7.647, -11.845], [0.261, 3.94, -11.542], [-2.122, 3.101, -11.523], [-5.869, 5.57, -11.602], [-3.749, 5.006, -10.205], [-6.076, 7.526, -10.089], [0.022, 0.177, -9.746], [-1.955, 6.73, -9.739], [0.073, 5.486, -9.694], [1.928, 6.979, -9.663], [-5.854, 8.4, -7.862], [-1.985, 8.265, -7.866], [-3.934, 4.107, -7.918], [-3.87, 9.758, -7.852], [-1.963, 2.792, -7.722], [0.011, 4.159, -7.725], [-3.933, 5.518, -5.933], [-7.809, 5.548, -5.869], [-0.011, 5.578, -5.831], [-1.986, 6.932, -5.877], [-5.854, 6.946, -5.919], [1.98, 6.906, -5.833], [-1.96, 8.317, -3.921], [-5.881, 8.317, -3.921], [-1.96, 2.772, -3.921], [-3.921, 4.158, -3.921], [-3.921, 9.703, -3.921], [0.0, 4.158, -3.921], [-3.921, 5.545, -1.96], [0.0, 0.0, -1.96], [0.0, 5.545, -1.96], [-1.96, 6.931, -1.96], [-5.881, 6.931, -1.96], [1.96, 6.931, -1.96], [-1.96, 8.317, 0.0], [-5.881, 8.317, 0.0], [-1.96, 2.772, 0.0], [-3.921, 4.158, 0.0], [-3.921, 9.703, 0.0], [0.0, 4.158, 0.0], [-3.921, 5.545, 1.96], [-7.841, 5.545, 1.96], [0.0, 5.545, 1.96], [-1.96, 6.931, 1.96], [-5.881, 6.931, 1.96], [1.96, 6.931, 1.96], [-1.96, 8.317, 3.921], [1.96, 2.772, 3.921], [-1.96, 2.772, 3.921], [-3.921, 4.158, 3.921], [-3.921, 9.703, 3.921], [0.0, 4.158, 3.921], [-3.916, 5.53, 5.894], [-7.854, 5.554, 5.873], [-0.003, 5.544, 5.875], [-1.963, 6.931, 5.875], [-5.876, 6.919, 5.874], [1.951, 6.946, 5.895], [0.002, 4.14, 7.815], [-3.932, 9.71, 7.82], [-1.973, 8.335, 7.816], [-3.926, 4.167, 7.878], [-5.883, 8.308, 7.824], [-1.96, 2.757, 7.885], [0.006, 5.566, 9.728], [-1.984, 6.912, 9.73], [-3.92, 11.045, 9.813], [-5.902, 6.958, 9.816], [-3.952, 5.539, 9.865], [1.979, 6.933, 9.882], [-3.764, 9.524, 11.715], [1.754, 2.871, 11.772], [-0.184, 4.519, 11.853], [-3.918, 4.168, 11.852], [-1.735, 7.933, 11.888], [-1.965, 2.755, 11.886], [-6.852, 6.253, 12.96], [0.149, 2.888, 13.805], [-1.005, 6.249, 13.85], [-2.173, 9.587, 13.798], [-4.947, 9.004, 13.957], [-2.309, 1.694, 14.015], [-3.626, 5.264, 14.029], [3.559, 5.832, 15.209], [-5.575, 6.653, 15.242], [-2.971, 7.537, 15.318], [0.959, 4.949, 15.327], [-1.664, 4.009, 15.393], [-0.341, 8.48, 15.382], [0.316, 2.573, 16.604], [-2.322, 9.913, 16.598], [-4.918, 9.02, 16.556], [-1.004, 6.247, 16.662], [-3.654, 5.304, 16.674], [1.649, 7.182, 16.666], [3.596, 5.784, 17.963], [-1.661, 3.944, 18.032], [-2.975, 7.623, 17.997], [0.97, 4.866, 17.999], [-0.342, 8.538, 18.03], [-5.589, 6.713, 17.978], [1.614, 7.165, 19.378], [-3.614, 5.318, 19.376], [-4.919, 9.018, 19.321], [-1.006, 6.242, 19.363], [-2.294, 9.939, 19.338], [0.296, 2.548, 19.353], [0.961, 4.859, 20.712], [-0.344, 8.558, 20.724], [-5.585, 6.708, 20.725], [-1.661, 3.917, 20.735], [-2.971, 7.632, 20.702], [3.573, 5.782, 20.713], [-0.999, 6.232, 22.071], [-2.309, 9.949, 22.064], [0.307, 2.545, 22.086], [-3.609, 5.321, 22.089], [-4.929, 9.024, 22.065], [1.61, 7.155, 22.108], [-1.649, 3.915, 23.446], [-2.962, 7.641, 23.373], [3.582, 5.787, 23.424], [-0.36, 8.546, 23.411], [-5.553, 6.723, 23.474], [0.964, 4.848, 23.447]]}}], "notes_on_the_results": {"notes": ["in 1 of its 4 cells the two crystals have mixed, so the interface isn't abrupt: the barrier there is that of the mixed layer found, and not of the contact's own crystal and face, and the interface energy includes the heat of that reaction, as far as this thin cell and short search let it go", "the search could add or remove atoms at the chemical potentials given, as if from a reservoir, and the interface energy includes what that gained; had the two crystals been their only source, with pure elements left over, the same cells would give 0.78 J/m², or less if those elements reacted in turn"]}, "run_times": ["structure search with the learned potential PET-MAD, 4 runs (95 to 192 atoms): 451 to 1,267 s each on 16 vCPUs (AMD EPYC).", "r²SCAN relaxation in our DFT code, 4 runs (95 to 192 atoms): 166 to 422 s each on 16 vCPUs (AMD EPYC).", "r²SCAN single point in our DFT code (95 atoms): 477 s on 16 vCPUs (Intel Xeon).", "r²SCAN single point in our DFT code, 2 runs (189 to 192 atoms): 155 to 199 s each on 60 vCPUs (Intel Xeon).", "r²SCAN single point in our DFT code (145 atoms): 515 s on 16 vCPUs (Intel Xeon)."]}